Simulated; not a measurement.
{"property": "how strain changes a point defect's energies", "host": "rock-salt TiC", "formula": "TiC", "defect": "a vacancy of C", "symbol": "v_C", "method": "Plane-wave PAW DFT, in a supercell of 128 sites with 6×6×6 k-points, Methfessel–Paxton smearing of 0.2 eV and the defect's own symmetry, at 0 K and without vibrations, dispersion or spin–orbit coupling. It started on that site and was rattled and relaxed, and no other site was searched. PBEsol relaxed the atoms to 0.005 eV/Å without strain, and to 0.01 at each strain of the series. r²SCAN and RPBE each moved the atoms again, without strain. Each method has its own lattice and elastic constants, and its cutoff's middle is 390 eV in PBEsol, 450 eV in r²SCAN and 390 eV in RPBE. Each relaxed cell was searched for lower electronic states of that symmetry. A strained one starts from the unstrained structure and magnetic order, so another form may come lower under strain. Dipoles come from the stress less the perfect supercell's, averaged over the defect's own symmetry.", "known_error": "On about 4×4×4 k-points the main method (PBEsol, or RPBE in Fe, Co and Ni) missed 63 measured volumes of solutes and vacancies in elemental metals by just over 25% of their mean size on average, with every clear sign right, which narrowly fails a mark that was set beforehand. It was worst in iron and for both vacancies that were checked, whose contractions came out about twice the measured ones. No compound was checked. The series' departures from straight lines depend on the k-mesh, and are unsure.", "definitions": "Strain and stress are positive in tension. The conventional cell's a lies along x and its b in the plane of x and y, and tensors are listed as xx, yy, zz, yz, xz and xy. The elastic dipole is minus the formation energy's slope in the strain, with the atoms' chemical potentials fixed. The relaxation volume is that energy's slope in the pressure, where 1 Å³ is 6.24 meV/GPa. It's the crystal's change of volume at a fixed number of sites. An atom's listed neighbours are only its nearest, and may leave out bonds that are over about a tenth longer. So these volumes and the series leave out the new site that a vacancy's atom may take elsewhere, which its formation volume and enthalpy would include. Under biaxial strain the crystal is a film on the named plane with a free face, and under uniaxial stress a bar along the named direction with free sides, both by linear elasticity.", "notes": [], "host_crystal": {"space_group": "Fm-3m", "a_b_c_Å": {"PBEsol": [4.293, 4.293, 4.293], "r²SCAN": [4.327, 4.327, 4.327], "RPBE": [4.359, 4.359, 4.359]}, "volume_per_atom_Å3": {"PBEsol": 9.89, "r²SCAN": 10.13, "RPBE": 10.36}, "bulk_modulus_GPa": {"PBEsol": 268, "r²SCAN": 263, "RPBE": 238}, "elastic_constants_in_PBEsol_GPa": {"C11": 556, "C12": 124, "C44": 173}}, "structure_in_PBEsol": {"point_group_within_0.04_Å": "m-3m", "in_words": "A site of C, which in the perfect crystal has 6 neighbours at a mean 2.15 Å, is empty, with 6 Ti at 2.24 Å from its middle.", "nearest_atoms_Å": ["Ti 0.00 0.00 -2.24", "Ti 0.00 2.24 0.00", "Ti 0.00 -2.24 0.00", "Ti 0.00 0.00 2.24", "Ti 2.24 0.00 0.00", "Ti -2.24 0.00 0.00"]}, "elastic_dipole_eV": {"PBEsol": [1.0, 1.0, 1.0, 0.0, 0.0, 0.0], "r²SCAN": [1.1, 1.1, 1.1, 0.0, 0.0, 0.0], "RPBE": [1.3, 1.3, 1.3, 0.0, 0.0, 0.0]}, "relaxation_volume_Å3": {"PBEsol": 0.6, "r²SCAN": 0.7, "RPBE": 0.9}, "slopes_of_the_formation_energy": {"meV_per_%_of_biaxial_strain": {"(0 0 1)": {"PBEsol": -16, "r²SCAN": -16, "RPBE": -19}}, "meV_per_%_of_strain_under_uniaxial_stress": {"[1 0 0]": {"PBEsol": -7, "r²SCAN": -7, "RPBE": -8}}}, "agreement_of_the_methods": "Each of the defect's volumes and slopes has 3 methods. Of the 2 that aren't close to zero, they agree on every sign, and their range is a median 21% of the largest size.", "series_in_PBEsol": {"hydrostatic_pressure": {"volume_change_%": [-1.5, 0.0, 1.5], "pressure_GPa": [4.15, 0.0, -3.89], "defect": {"change_in_formation_energy_meV": [12, 0, -20], "mean_distance_from_an_empty_site_of_C_to_its_neighbours_Å": [2.225, 2.242, 2.26]}}, "biaxial_strain_on_(0 0 1)": {"strain_%": [-2.0, -1.0, 0.0, 1.0, 2.0], "stress_GPa": [-14.02, -6.61, 0.0, 5.9, 11.16], "volume_change_per_unit_strain": 1.55, "defect": {"change_in_formation_energy_meV": [9, 11, 0, -21, -50], "mean_distance_from_an_empty_site_of_C_to_its_neighbours_Å": [2.206, 2.224, 2.242, 2.26, 2.278]}}, "uniaxial_stress_along_[1 0 0]": {"strain_%": [-1.0, 0.0, 1.0], "stress_GPa": [-5.38, 0.0, 4.84], "volume_change_per_unit_strain": 0.64, "defect": {"change_in_formation_energy_meV": [5, 0, -8], "mean_distance_from_an_empty_site_of_C_to_its_neighbours_Å": [2.235, 2.242, 2.25]}}}, "run_times": ["PBEsol relaxation, in the DFT code (127 atoms): 43 s on 32 vCPUs (AMD EPYC).", "PBEsol relaxation and search for lower states of the perfect supercell, in the DFT code (128 atoms): 54 s on 32 vCPUs (AMD EPYC).", "PBEsol relaxation and search for lower states, in the DFT code (127 atoms): 278 s on 32 vCPUs (AMD EPYC).", "PBEsol relaxations and searches for lower states under strain of the perfect supercell, in the DFT code, 3 runs (128 atoms): 163 to 793 s each on 32 vCPUs (AMD EPYC).", "PBEsol relaxations and searches for lower states under strain, in the DFT code, 3 runs (127 atoms): 502 to 1,270 s each on 32 vCPUs (AMD EPYC, Intel Xeon).", "r²SCAN relaxation and search for lower states of the perfect supercell, in the DFT code (128 atoms): 128 s on 32 vCPUs (AMD EPYC).", "r²SCAN relaxation and search for lower states, in the DFT code (127 atoms): 436 s on 32 vCPUs (AMD EPYC).", "RPBE relaxation and search for lower states of the perfect supercell, in the DFT code (128 atoms): 79 s on 32 vCPUs (AMD EPYC).", "RPBE relaxation and search for lower states, in the DFT code (127 atoms): 256 s on 32 vCPUs (Intel Xeon)."]}